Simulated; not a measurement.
{"formula": "Co4MnS8", "space_group": "C2/m", "property": "Bader charges", "method": {"name": "r²SCAN, with Bader's analysis of the density", "program": "our DFT code", "known_error": "In our tests on over 100 crystals, our DFT code's and VASP's mean charges of an element differed by 0.01 e in the median, and by about 0.3 e at most, in perchlorates, where our DFT code's match a calculation with all the electrons."}, "notes": ["Sites are numbered by element in the order of the structure's list, and are given only where an element's atoms differ by 0.05 e or more.", "A Bader charge is not an oxidation state: in a salt it's usually smaller, and in an alloy it also counts how the atoms share the space.", "Our own script averages the atoms' charges, and gives any maximum of the density on a bond between two like atoms of a non-metal or metalloid to those atoms.", "Electrons between the atoms, as in an electride, count as an atom's unless the density has a maximum there.", "The remaining notes are on the crystal's structure and ground state.", "Without a U, r²SCAN can turn an insulating sulfide or selenide with moments into a metal, as r²SCAN did GaV₄S₈ in our tests, though most such metals had no gap in HSE06 either.", "r²SCAN can give a metal moments that are too large, or that the real one lacks, and can choose the wrong order."], "values": {"mean_charges_e": {"Co": 0.78, "Mn": 1.29, "S": -0.55}, "charges_of_unlike_sites_e": {"S1": -0.63, "S2": -0.42, "S3": -0.58}, "mean_basin_volumes_Å3": {"Co": 9.1, "Mn": 9.6, "S": 19.6}}, "structure": {"cell": {"a": 10.463, "b": 6.701, "c": 7.741, "beta": 131.69}, "sites": [["Co", "4g", 0, 0.2632, 0], ["Co", "4i", 0.2646, 0, 0.5073], ["Mn", "2c", 0, 0, 0.5], ["S", "4i", 0.0222, 0, 0.8284], ["S", "4i", 0.4674, 0, 0.1654], ["S", "8j", 0.2228, 0.2457, 0.6696]], "relaxed_in": "r²SCAN", "starting_structure": "a calculated one from the Alexandria database"}, "ground_state": {"method": "r²SCAN", "program": "our DFT code", "energy_above_hull_meV_per_atom": 57, "magnetic_order": "ferromagnetic"}, "run_times": {"this_property": ["Our DFT code, r²SCAN single point with Bader charges (13 atoms, 448 k-points, spin-polarised): 57 s on 16 vCPUs (AMD EPYC)."]}}